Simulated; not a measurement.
{"formula": "MnInZrSe3", "space_group": "Cmcm", "property": "band gap", "method": {"name": "HSE06, without phonons or spin–orbit coupling", "program": "dft", "known_error": "In our tests HSE06 left no gap in two magnets that are measured to have one of about 1 eV or more."}, "notes": ["The calculation keeps the crystal's symmetry, so it could miss a gap that needs orbitals or charges to order, or atoms to pair.", "The remaining notes are on the crystal's structure and ground state.", "Without a U, r²SCAN can turn an insulating sulfide or selenide with moments into a metal, as r²SCAN did GaV₄S₈ in our tests, though most such metals had no gap in HSE06 either.", "r²SCAN can give a metal moments that are too large, or that the real one lacks, and can choose the wrong order."], "caution": "The crystal's structure or ground state is in some doubt; see the notes after the results.", "structure": {"cell": {"a": 3.897, "b": 14.374, "c": 10.391}, "sites": [["Mn", "4c", 0, 0.4501, 0.25], ["In", "4c", 0, 0.7435, 0.25], ["Zr", "4a", 0, 0, 0], ["Se", "4c", 0, 0.0623, 0.25], ["Se", "8f", 0, 0.3683, 0.0413]], "relaxed_in": "r²SCAN", "starting_structure": "a calculated one from the Alexandria database"}, "values": {"band_gap_eV": 0.0}, "ground_state": {"method": "r²SCAN", "program": "dft", "energy_above_hull_meV_per_atom": 77, "band_gap_eV": 0.0, "magnetic_order": "antiferromagnetic", "kind_of_order_is_decided_in_this_method": false}, "notes_on_the_results": {"notes": ["The remaining notes are on the crystal's structure and ground state.", "The magnetic order is undecided, since the lowest states are too close to rank with confidence."]}, "run_times": {"this_property": ["HSE06 single point with band energies, 2 runs (24 atoms, 24 k-points, bands at 8 k-points, spin-polarised): 16 to 25 min each on 32 vCPUs (AMD EPYC).", "PBEsol+U single point, 2 runs (24 atoms, 6 k-points, spin-polarised): 17 to 18 s each on 4 vCPUs (AMD EPYC).", "PBEsol+U search for the lowest filling of the orbitals (24 atoms, 6 k-points, spin-polarised, light settings): 59 s on 4 vCPUs (AMD EPYC).", "Together these used 22 vCPU-hours."]}}